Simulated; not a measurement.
{"material": "amorphous Zr₇₈La₂₂ oxide", "nominal_atomic_percent": {"La": 7.61, "O": 65.4, "Zr": 26.99}, "how_its_cells_were_made": "The learned potential PET-MAD-S 1.6 cooled 6 melts of about 103 atoms (starting temperature 3600 to 4400 K) at 80 to 97 K/ps, with its pressure corrected to DFT's, to 45% of their starting temperature, and then to 300 K in a few ps. VASP, in r²SCAN+rVV10 without spin, then relaxed each glass's atoms and volume at 0 K. Springs kept the hot anions from pairing. So fast a quench leaves more disorder than a real glass has, and the composition may really crystallise or unmix.", "cell": "Number 4 of 6. One cell's values scatter about the glass's.", "atoms_in_the_cell": {"La": 8, "O": 68, "Zr": 28}, "structure": {"method": "A learned potential's quench, last relaxed in r²SCAN+rVV10 by our DFT code.", "cubic_cell_side_angstrom": 11.233, "positions_angstrom": {"La": [[3.3, 10.81, 10.04], [9.39, 8.24, 8.24], [0.71, 7.73, 0.06], [3.9, 6.5, 9.72], [9.65, 5.08, 1.7], [8.71, 10.62, 5.37], [1.66, 0.22, 5.9], [7.31, 1.38, 9.13]], "O": [[0.28, 6.97, 7.89], [5.57, 8.43, 1.72], [2.66, 1.9, 9.82], [9.24, 0.12, 10.08], [9.38, 7.06, 6.07], [2.87, 6.65, 0.96], [8.0, 7.54, 9.95], [0.26, 3.02, 10.06], [2.88, 7.95, 4.07], [2.41, 8.1, 9.61], [8.07, 7.26, 1.44], [5.18, 1.16, 10.26], [7.41, 10.04, 0.73], [8.57, 4.47, 10.75], [6.08, 3.74, 9.48], [8.84, 5.64, 8.26], [6.42, 10.95, 4.68], [5.68, 0.9, 2.1], [0.9, 0.18, 10.79], [10.87, 1.08, 1.56], [2.68, 3.88, 0.29], [1.51, 0.4, 3.33], [0.45, 3.49, 1.98], [6.5, 10.79, 7.59], [11.14, 9.08, 9.48], [2.8, 2.41, 6.83], [4.25, 10.13, 3.04], [7.48, 8.57, 3.59], [5.92, 6.06, 8.11], [8.5, 10.88, 2.82], [6.94, 4.39, 6.43], [3.55, 7.57, 7.09], [4.12, 10.34, 6.74], [3.98, 4.69, 6.05], [10.28, 9.24, 4.15], [0.45, 1.44, 7.74], [5.73, 6.99, 5.16], [6.28, 2.82, 3.89], [7.87, 5.66, 4.36], [1.75, 10.43, 8.18], [5.63, 2.14, 7.34], [5.09, 3.68, 1.01], [1.01, 2.89, 4.83], [0.2, 4.17, 7.71], [1.34, 8.78, 2.36], [7.88, 1.84, 0.58], [7.25, 8.33, 7.01], [2.74, 5.11, 3.85], [10.58, 7.08, 2.63], [10.56, 0.98, 5.14], [7.28, 4.78, 2.08], [5.28, 8.87, 9.58], [2.78, 9.57, 0.66], [3.77, 1.24, 4.85], [5.84, 6.41, 10.97], [4.71, 6.26, 2.87], [9.19, 2.72, 8.5], [3.53, 4.23, 8.86], [1.15, 9.14, 5.85], [9.13, 2.92, 3.16], [8.25, 1.84, 6.0], [9.83, 10.5, 7.47], [2.69, 0.98, 1.08], [0.99, 6.35, 5.24], [10.41, 9.69, 1.09], [3.41, 2.92, 2.91], [9.8, 4.06, 5.65], [10.9, 5.74, 10.87]], "Zr": [[5.25, 4.07, 7.5], [7.24, 5.57, 9.72], [3.46, 4.81, 1.98], [9.03, 0.24, 0.86], [1.09, 10.67, 1.55], [11.0, 2.09, 3.41], [1.69, 8.42, 7.71], [7.88, 3.49, 4.8], [11.03, 11.06, 9.06], [10.11, 2.38, 6.74], [4.37, 2.94, 10.47], [6.71, 2.84, 1.91], [10.13, 4.44, 9.47], [6.67, 8.33, 11.17], [9.26, 8.68, 2.49], [5.46, 8.99, 7.56], [1.24, 2.38, 0.42], [3.51, 8.32, 2.16], [7.41, 6.4, 6.25], [3.76, 0.88, 2.8], [5.35, 0.56, 6.12], [6.71, 6.63, 2.96], [1.79, 2.99, 8.38], [3.79, 6.53, 5.11], [10.82, 5.72, 6.4], [2.92, 3.29, 4.87], [0.69, 8.04, 4.16], [6.36, 10.23, 2.72]]}}, "density": {"method": "The volume that VASP's r²SCAN+rVV10 gave after the learned potential's quench.", "known_error": "It was 4% from the measured density (root mean square) in 45 oxide glasses and dense films.", "g_per_cm3": 5.57}, "thermal_conductivity": {"method": "Calculated by the harmonic theory of Allen and Feldman, in r²SCAN+rVV10 without spin, by our plane-wave PAW DFT code. That relaxed the cell's atoms again at its volume, to 0.003 eV/Å, and found its force constants by perturbation theory, at 500 eV and Γ. They were interpolated to 4×4×4 wavevectors, with the long-ranged forces of the Born charges. A mode's diffusivity sums its couplings to the others by the heat flux, and we gave that sum's delta function a Gaussian's standard deviation of 1 meV, which is four spacings of the lower half of the modes. The modes have Bose–Einstein statistics, and the structure is frozen at every temperature. Anharmonicity, the long free paths of sound waves, any electrons' heat and a film's interfaces are left out.", "known_error": "It usually reads low, and it failed its check on films. For about 55 bulk oxide glasses at room temperature, it gave a median 0.8 of the measured value, and 0.65 to 1.1 for eight in ten. About a quarter of those were measured as diffusivities, which we multiplied by our own heat capacities. For 19 oxide and nitride films the median was 0.8 too, but that range was 0.5 to 1.6, and it predicted the changes between one laboratory's films no better than assuming none. In–Zn and In–Ga–Zn oxides read 0.45 to 0.75, and no oxide of Hf or Zr could be checked. Other temperatures are nearly unchecked, and the cold values can be much lower still, as Si₃N₄'s was at 100 K.", "cautions": ["Some of these results are doubtful; see the notes after them."], "at_300_k_w_per_m_k": 0.904, "along_x_y_and_z_at_300_k_w_per_m_k": [0.917, 0.896, 0.899], "by_temperature_w_per_m_k": {"100 K": 0.455, "150 K": 0.634, "200 K": 0.759, "250 K": 0.845, "300 K": 0.904, "400 K": 0.976, "500 K": 1.01, "600 K": 1.04}, "notes_on_the_results": {"cautions": ["In this cell, some interpolated modes away from Γ are imaginary, and are left out."]}}, "dielectric_response": {"method": "Perturbation theory in r²SCAN+rVV10 by our DFT code, on a shifted 2×2×2 mesh, with the ions' part from the harmonic modes at Γ. One soft mode can dominate that part in a cell.", "known_error": "These weren't themselves checked against measurements. In 356 oxide cells both constants were a median 2% above those of a method in VASP, whose static constant erred by about 25% against measured oxides. That one was 1.6 to 1.8 times too high for five of nine films with much La or Zr, and only 0.4 to 0.6 of the four highest measured constants, those of Nb₂O₅, SrTa₂O₆, LaLuO₃ and a bismuth borate.", "electronic_dielectric_constant": 4.48, "static_dielectric_constant": 25.8, "mean_born_charges_e": {"La": 4.27, "O": -2.59, "Zr": 5.08}}, "run_times": ["r²SCAN+rVV10 relaxation, perturbation theory with a field and Allen–Feldman sums in our DFT code (104 atoms): 662 s on 16 vCPUs (AMD EPYC)."]}